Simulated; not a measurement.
{"formula": "MgAl6O10", "space_group": "Cm", "property": "refractive index and optical absorption", "method": {"name": "r²SCAN by independent particles, moved to HSE06's gap, without excitons, local fields, phonons or spin–orbit coupling", "program": "dft", "known_error": "In our tests on 54 crystals with direct gaps over 1.2 eV, it missed the refractive index measured below the gap by 3% on average, while Abbe numbers were about a quarter too high, and absorption near the edge was often only half the measured."}, "notes": ["The remaining notes are on the crystal's structure and ground state.", "The gap in r²SCAN is typically 20 to 30% too narrow, by our tests."], "caution": "The crystal's structure or ground state is in some doubt; see the notes after the results.", "structure": {"cell": {"a": 9.711, "b": 5.671, "c": 23.301, "beta": 98.27}, "sites": [["Mg", "2a", 0.0003, 0, 0.0002], ["Mg", "2a", 0.0597, 0, 0.1562], ["Mg", "2a", 0.203, 0, 0.6025], ["Mg", "2a", 0.4093, 0, 0.2078], ["Al", "2a", 0.1501, 0, 0.3896], ["Al", "2a", 0.2662, 0, 0.7605], ["Al", "2a", 0.3224, 0, 0.9799], ["Al", "2a", 0.4691, 0, 0.3631], ["Al", "2a", 0.5254, 0, 0.5814], ["Al", "2a", 0.5301, 0, 0.0809], ["Al", "2a", 0.6046, 0, 0.8087], ["Al", "2a", 0.6632, 0, 0.9556], ["Al", "2a", 0.7327, 0, 0.6826], ["Al", "2a", 0.7343, 0, 0.1817], ["Al", "2a", 0.8079, 0, 0.4099], ["Al", "2a", 0.8667, 0, 0.5574], ["Al", "2a", 0.9365, 0, 0.284], ["Al", "2a", 0.947, 0, 0.788], ["Al", "4b", 0.0868, 0.2491, 0.4841], ["Al", "4b", 0.1871, 0.2521, 0.2838], ["Al", "4b", 0.2828, 0.2477, 0.081], ["Al", "4b", 0.3831, 0.2507, 0.8822], ["Al", "4b", 0.4854, 0.2465, 0.6825], ["O", "2a", 0.0765, 0, 0.7309], ["O", "2a", 0.0914, 0, 0.2434], ["O", "2a", 0.1719, 0, 0.521], ["O", "2a", 0.1966, 0, 0.0357], ["O", "2a", 0.2807, 0, 0.3329], ["O", "2a", 0.2951, 0, 0.8356], ["O", "2a", 0.3792, 0, 0.1255], ["O", "2a", 0.4004, 0, 0.637], ["O", "2a", 0.4758, 0, 0.9313], ["O", "2a", 0.4988, 0, 0.4381], ["O", "2a", 0.583, 0, 0.7291], ["O", "2a", 0.6053, 0, 0.2374], ["O", "2a", 0.6795, 0, 0.5332], ["O", "2a", 0.6831, 0, 0.036], ["O", "2a", 0.7862, 0, 0.3298], ["O", "2a", 0.789, 0, 0.8292], ["O", "2a", 0.8642, 0, 0.1298], ["O", "2a", 0.8873, 0, 0.6384], ["O", "2a", 0.9682, 0, 0.9191], ["O", "2a", 0.9924, 0, 0.4308], ["O", "4b", 0.0169, 0.2523, 0.8275], ["O", "4b", 0.0402, 0.2364, 0.331], ["O", "4b", 0.1274, 0.278, 0.6377], ["O", "4b", 0.1418, 0.2795, 0.1301], ["O", "4b", 0.2202, 0.2525, 0.429], ["O", "4b", 0.2494, 0.2484, 0.9354], ["O", "4b", 0.3284, 0.2783, 0.2374], ["O", "4b", 0.3387, 0.2663, 0.7291], ["O", "4b", 0.4257, 0.2239, 0.0362], ["O", "4b", 0.4527, 0.2489, 0.5371]], "relaxed_in": "r²SCAN", "starting_structure": "a calculated one from the Alexandria database"}, "values": {"refractive_index_at_long_wavelengths": 1.68, "electronic_permittivity": 2.82, "refractive_index_at_589_nm": 1.69, "birefringence_at_long_wavelengths": 0.009, "birefringence_at_589_nm": 0.008, "abbe_number": 79, "onset_of_direct_absorption_at_1_per_μm_eV": 6.1, "onset_above_band_gap_eV": 1.4, "onset_of_direct_absorption_at_10_per_μm_eV": 7.96, "direct_absorption_at_589_nm_per_μm": 0, "efficiency_of_an_ideal_solar_cell_0.5_μm_thick_by_direct_absorption_percent": 0.0}, "measured": ["Measured on MgAl6O10 (spinel, Fd-3m): refractive index 1.7266 (at 589 nm, synthetic, MgO.3Al2O3).", "Measured on MgAl6O10 (spinel, Fd-3m): refractive index 1.7266 (at 589 nm, synthetic)."], "ground_state": {"method": "r²SCAN", "program": "dft", "energy_above_hull_meV_per_atom": 60, "magnetic_order": "none"}, "notes_on_the_results": {"notes": ["Every transition is moved up by 1.04 eV, which makes the least direct gap 4.70 eV, as in HSE06. That is also its band gap. The calculated cell is nearly 5 copies of a smaller one, whose bands it folds together, so the least direct gap here may be an indirect gap of that smaller cell.", "The transition across r²SCAN's least direct gap, at Γ in this cell's folded zone, is weak: its Kane energy 2|p|²/m is 0.02 eV, as a mean over polarisations. The first transition at that point whose mean Kane energy is 1 eV or more lies 2.36 eV higher.", "Direct absorption that is under 1 per μm, but can still matter in a thick piece, begins at the least direct gap of 4.70 eV.", "Some polarisation reaches 1 per μm at 6.00 eV, and at 6.47 eV all of them do, a spread of 0.47 eV. The first polarisation lies at 4° from a and the last along c, 80° apart.", "The onsets share the error of HSE06's gap. In our tests on crystals other than halides to which it gave 4 to 6 eV, HSE06 missed 14 measured band gaps by 0.4 eV on average, nearly always too narrow, and 28 edges of absorption by as much, either way.", "The remaining notes are on the crystal's structure and ground state.", "Another structure of this formula, one from the Materials Project in space group Cm too but with its atoms arranged differently, lies 22 meV per atom below the crystal."]}, "run_times": {"this_property": ["HSE06 single point with band energies (68 atoms, 12 k-points, bands at 2 k-points): 70 s on 16 vCPUs (AMD EPYC).", "r²SCAN single point with independent-particle optics (68 atoms, 32 k-points, 16-point k-mesh for the optics, 334 bands, k·p interpolation between the k-points): 65 s on 16 vCPUs (AMD EPYC).", "r²SCAN single point with independent-particle optics (68 atoms, 32 k-points, 1 k-point for the optics, 101 empty bands): 39 s on 16 vCPUs (AMD EPYC).", "Together these used 46 vCPU-minutes."]}}